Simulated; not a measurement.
{"formula": "CeMo6Se8", "space_group": "R-3", "property": "band gap", "method": {"name": "HSE06, without phonons or spin–orbit coupling", "program": "dft", "known_error": "In our tests HSE06 left no gap in two magnets that are measured to have one of about 1 eV or more."}, "notes": ["The calculation keeps the crystal's symmetry, so it could miss a gap that needs orbitals or charges to order, or atoms to pair.", "The remaining notes are on the crystal's structure and ground state.", "r²SCAN leaves the 4f electron of trivalent Ce at the Fermi level, which can make an insulator a metal. A partly filled 4f shell has several states in r²SCAN, and a calculation can end in one that is up to 0.1 eV per atom above the lowest.", "r²SCAN can give a metal moments that are too large, or that the real one lacks, and can choose the wrong order."], "caution": "The crystal's structure or ground state is in some doubt; see the notes after the results.", "values": {"band_gap_eV": 0.0}, "structure": {"cell": {"a": 9.557, "c": 12.01}, "sites": [["Ce", "3a", 0, 0, 0], ["Mo", "18f", 0.0154, 0.1678, 0.408], ["Se", "6c", 0, 0, 0.2416], ["Se", "18f", 0.0013, 0.6283, 0.7491]], "relaxed_in": "r²SCAN", "starting_structure": "a calculated one from the Materials Project"}, "ground_state": {"method": "r²SCAN", "program": "dft", "energy_above_hull_meV_per_atom": 0, "band_gap_eV": 0.0, "magnetic_order": "ferromagnetic", "kind_of_order_is_decided_in_this_method": false}, "notes_on_the_results": {"notes": ["It isn't counted as a half-metal in HSE06: the minority spin has a gap of 1.50 eV, but the Fermi level lies at or beyond its lower edge.", "The remaining notes are on the crystal's structure and ground state.", "The magnetic order is undecided, since the lowest states are too close to rank with confidence.", "A distortion to a lower symmetry strains the crystal by up to 0.2% and shifts atoms by up to 0.01 Å, which is averaged out in the structure that is given."]}, "run_times": {"this_property": ["HSE06 single point with band energies (15 atoms, 48 k-points, bands at 16 k-points, spin-polarised): 73 min on 32 vCPUs (AMD EPYC).", "PBEsol+U single point, 6 runs (15 atoms, 12 k-points, spin-polarised): 24 s to 7.7 min each on 4 vCPUs (AMD EPYC), summing to 11 min.", "PBEsol+U search for the lowest filling of the orbitals (15 atoms, 12 k-points, spin-polarised, light settings): 6.5 min on 4 vCPUs (AMD EPYC).", "HSE06 single point with band energies, with its SCF unconverged, 2 runs (15 atoms, 48 k-points, bands at 16 k-points, spin-polarised): 3.3 to 7.1 min each on 32 vCPUs (AMD EPYC).", "Together these used 46 vCPU-hours."]}}